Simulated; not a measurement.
{"formula": "Li2Cu2ZrSe4", "space_group": "C2/m", "property": "refractive index and optical absorption", "method": {"name": "r²SCAN by independent particles, moved to HSE06's gap, without excitons, local fields, phonons or spin–orbit coupling", "program": "dft"}, "notes": ["Optical spectrum by independent particles, in the DFT code with r²SCAN, without excitons, local fields, phonons or spin–orbit coupling. Every transition is moved up by 0.51 eV, which makes the least direct gap 0.60 eV, as in HSE06. That is also its band gap.", "The remaining notes are on the crystal's structure and ground state.", "r²SCAN puts Cu's and Ag's filled d levels too high, so such a compound's gap is typically 0.6 to 1.1 eV too narrow, and can close."], "caution": "Some of these results are doubtful; see the notes after them.", "structure": {"cell": {"a": 14.251, "b": 3.823, "c": 7.379, "beta": 119.45}, "sites": [["Li", "4i", 0.1514, 0, 0.5278], ["Cu", "4i", 0.3183, 0, 0.0145], ["Zr", "2a", 0, 0, 0], ["Se", "4i", 0.2213, 0, 0.2236], ["Se", "4i", 0.4938, 0, 0.7351]], "relaxed_in": "r²SCAN", "starting_structure": "a calculated one, made by putting other elements into a structure from the Materials Project or the Crystallography Open Database and relaxing it with the learned potential PET-OMat"}, "values": {"refractive_index_at_589_nm": null, "onset_of_direct_absorption_at_1_per_μm_eV": null}, "ground_state": {"method": "r²SCAN", "program": "dft", "energy_above_hull_meV_per_atom": 23, "magnetic_order": "none"}, "notes_on_the_results": {"notes": ["The unshifted direct gap is under 0.15 eV. The dipoles grow as one over that gap, and a shift doesn't shrink them, so the absorption near the edge can be far too high. So none of the figures in these notes is given as a value.", "The transition across r²SCAN's least direct gap, at Γ, is weak: its Kane energy 2|p|²/m is 0.01 eV, as a mean over polarisations. The first one at that point whose mean Kane energy is 1 eV or more lies 1.38 eV higher.", "Averaged over polarisations, absorption reaches 1 per μm (10⁴ cm⁻¹) at 0.96 eV, which is 0.36 eV above the band gap of 0.60 eV, and 10 per μm at 2.05 eV. At 589 nm (2.10 eV) it is 14 per μm. Direct absorption that is under 1 per μm, but can still matter in a thick piece, begins at the least direct gap of 0.60 eV.", "Some polarisation reaches 1 per μm at 0.63 eV, and at 1.41 eV all of them do, a spread of 0.79 eV. The first polarisation lies along b and the last at 4° from a, 90° apart.", "Up to 8 eV, the mean ε₂, smoothed by 0.1 eV, has peaks of 12 at 2.4 eV and 9.1 at 5.4 eV.", "With the ions held, the mean permittivity is 9.53 in the static limit, for a long-wave index of 3.09 and a birefringence of 0.394. At 589 nm the mean refractive index is 4.00 (3.17 perpendicular to the ab plane, 3.50 along b and 5.07 along a), with a birefringence of 1.896. That photon's energy lies above the direct gap, so the index there is the real part of a complex one, and can change fast with the wavelength. The mean index doesn't rise from 656 nm to 486, where it is 3.58 and 2.96, so it has no Abbe number.", "Sunlight (AM1.5G) offers 62.3 mA/cm² above the band gap of 0.60 eV, of which a film 500 nm thick on a mirror, with no reflection at its front, absorbs 52.6. With only the radiative loss of a perfect absorber with that gap, the film's efficiency would be 15.7%.", "The shift exceeds the gap that it corrects, so the strength of the absorption near the edge is uncertain."], "on_the_method": {"known_error": "Our tests don't cover a spectrum that fails its checks."}}, "run_times": {"this_property": ["HSE06 single point with band energies, 2 runs (9 atoms, 108 k-points): 21 s (bands at 5 k-points) and 35 s (bands at 2 k-points) on 16 vCPUs.", "HSE06 single point (9 atoms, 108 k-points): 17 s on 16 vCPUs (AMD EPYC).", "r²SCAN single point with independent-particle optics (9 atoms, 384 k-points, 100 bands, k·p interpolation between the k-points): 1.9 min on 4 vCPUs (Intel Xeon).", "r²SCAN single point with independent-particle optics (9 atoms, 384 k-points, 1 k-point for the optics, 17 empty bands): 8 s on 16 vCPUs (AMD EPYC).", "Together these used 29 vCPU-minutes."]}}